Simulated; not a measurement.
{"formula": "Hf4CoAg", "space_group": "P4/mmm", "property": "orbital make-up of the electronic states", "method": {"name": "r²SCAN, with Löwdin's projections of the states", "program": "our DFT code", "known_error": "In our tests on 61 crystals, our DFT code and VASP agreed within 0.05 eV on a centre and 1 point on a share nine times in ten, but another choice of orbitals often changes a share by 10 to 60% of itself, and typically moves a centre by 0.1 eV, or by 0.3 for an early metal's d and 0.7 for a metal's p."}, "notes": ["Our DFT code projects the states on free atoms' orbitals, made orthogonal by Löwdin's method, and our own script averages over energy, so counts and shares are approximate.", "A shell's centre is the mean energy of the middle 80% of its filled states, over all its element's atoms, and its marks are the means around their 10% and 90% points. Its count includes its share of the bonds, so a formally empty shell has one too.", "Energies are from the Fermi level, and states are counted down to −12 eV, or −17 for Hf 5d. A shell may have gaps between its marks, so its centre is a mean and needn't be a level. Weight in a distant band can pull a mark far out, and the centre too.", "Densities of states are of both spins, and are converged to about 5%, except beside narrow peaks and in dips. Those at the Fermi level are averaged over about 0.1 eV, so beside a steep edge they take in its tail.", "The rest of the states lies in shells that aren't named, such as most elements' outer s, or in no orbital, as between the atoms. Most metals' empty p shells aren't projected on, so their neighbours' counts and shares take in part of that weight.", "These states are calculated without spin–orbit coupling, which would split Hf 5d.", "The remaining notes are on the crystal's structure and ground state.", "r²SCAN puts the magnetic metals Cr, Fe and Co too low in energy beside many of their compounds, so one that has been made can seem unstable, most of all where that element is among its competing phases.", "r²SCAN can give a metal moments that are too large, or that the real one lacks, and can choose the wrong order."], "caution": "The crystal's structure or ground state is in some doubt; see the notes after the results.", "structure": {"cell": {"a": 3.176, "c": 11.377}, "sites": [["Hf", "2g", 0, 0, 0.3241], ["Hf", "2h", 0.5, 0.5, 0.1413], ["Co", "1a", 0, 0, 0], ["Ag", "1d", 0.5, 0.5, 0.5]], "relaxed_in": "r²SCAN", "starting_structure": "a calculated one, made by putting other elements into a structure from the Materials Project or the Crystallography Open Database and relaxing it with the learned potential PET-OMat"}, "values": {"filled_shells": {"Hf 5d": {"electrons_per_atom": 3.1, "centre_eV": -1.65, "lower_mark_eV": -4.1, "upper_mark_eV": -0.4}, "Co 3d": {"electrons_per_atom": 7.8, "centre_eV": -2.21, "lower_mark_eV": -3.6, "upper_mark_eV": -1.0}, "Ag 4d": {"electrons_per_atom": 9.7, "centre_eV": -5.39, "lower_mark_eV": -5.9, "upper_mark_eV": -4.4}}, "states_at_the_fermi_level_per_eV_per_atom": 0.54, "mean_states_per_eV_per_atom_in_ranges_from_the_fermi_level": {"−1.5 to 0 eV": 1.04, "−0.3 to 0 eV": 0.76, "0 to 0.3 eV": 0.47, "0 to 1.5 eV": 0.61}, "shares_at_the_fermi_level_percent": {"Hf 5d": 63, "Co 3d": 13, "Ag 4d": 1, "the rest": 23}, "states_at_the_fermi_level_per_eV_per_atom_of_its_element": {"Hf 5d": 0.51, "Co 3d": 0.41, "Ag 4d": 0.038}}, "ground_state": {"method": "r²SCAN", "program": "our DFT code", "energy_above_hull_meV_per_atom": 22, "magnetic_order": "antiferromagnetic", "kind_of_order_is_decided_in_this_method": false}, "notes_on_the_results": {"notes": ["Within 1.5 eV of the Fermi level the density of states, per eV and atom and averaged over about 0.1 eV, is highest (1.48) at −0.60 eV. It stays above half of that from −2.53 to −0.12 eV, which reaches beyond those 1.5 eV. Within 1.5 eV of the Fermi level it is lowest (0.35) at +0.55 eV.", "The remaining notes are on the crystal's structure and ground state.", "The magnetic order is undecided, since the lowest states are too close to rank with confidence."]}, "run_times": {"this_property": ["Our DFT code, r²SCAN single point with density of states (12 atoms, 363 k-points, 1,323-point k-mesh for the density of states, spin-polarised): 61 s on 16 vCPUs (AMD EPYC)."]}}